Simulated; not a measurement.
{"formula": "Sc4AsSeS2", "space_group": "P2/m", "property": "orbital make-up of the electronic states", "method": {"name": "r²SCAN, with Löwdin's projections of the states", "program": "our DFT code", "known_error": "In our tests on 61 crystals, our DFT code and VASP agreed within 0.05 eV on a centre and 1 point on a share nine times in ten, but another choice of orbitals often changes a share by 10 to 60% of itself, and typically moves a centre by 0.1 eV, or by 0.3 for an early metal's d and 0.7 for a metal's p."}, "notes": ["Our DFT code projects the states on free atoms' orbitals, made orthogonal by Löwdin's method, and our own script averages over energy, so counts and shares are approximate.", "A shell's centre is the mean energy of the middle 80% of its filled states, over all its element's atoms, and its marks are the means around their 10% and 90% points. Its count includes its share of the bonds, so a formally empty shell has one too.", "Energies are from the Fermi level, and states are counted down to −17 eV. A shell may have gaps between its marks, so its centre is a mean and needn't be a level. Weight in a distant band can pull a mark far out, and the centre too.", "Densities of states are of both spins, and are converged to about 5%, except beside narrow peaks and in dips. Those at the Fermi level are averaged over about 0.1 eV, so beside a steep edge they take in its tail.", "The rest of the states lies in shells that aren't named, such as most elements' outer s, or in no orbital, as between the atoms. Most metals' empty p shells aren't projected on, so their neighbours' counts and shares take in part of that weight.", "The d shell of Sc is wide enough to take in part of the neighbours' states, so its weight in the filled states and at the Fermi level can be too high.", "These states are calculated without spin–orbit coupling, which would split Se 4p."], "structure": {"cell": {"a": 6.543, "b": 3.766, "c": 6.552, "beta": 109.37}, "sites": [["Sc", "2m", 0.2679, 0, 0.7662], ["Sc", "2n", 0.2591, 0.5, 0.2436], ["As", "1a", 0, 0, 0], ["Se", "1f", 0, 0.5, 0.5], ["S", "1e", 0.5, 0.5, 0], ["S", "1g", 0.5, 0, 0.5]], "relaxed_in": "r²SCAN", "starting_structure": "a calculated one from the Alexandria database"}, "values": {"filled_shells": {"Sc 3d": {"electrons_per_atom": 1.9, "centre_eV": -3.43, "lower_mark_eV": null, "upper_mark_eV": -0.3}, "As 4s": {"electrons_per_atom": 1.6, "centre_eV": -11.74, "lower_mark_eV": -12.0, "upper_mark_eV": -10.8}, "As 4p": {"electrons_per_atom": 4.1, "centre_eV": -3.48, "lower_mark_eV": -5.6, "upper_mark_eV": -2.5}, "Se 4p": {"electrons_per_atom": 4.8, "centre_eV": -4.9, "lower_mark_eV": -6.4, "upper_mark_eV": -3.5}, "S 3p": {"electrons_per_atom": 4.8, "centre_eV": -5.63, "lower_mark_eV": -6.8, "upper_mark_eV": -4.3}}, "states_at_the_fermi_level_per_eV_per_atom": 0.46, "mean_states_per_eV_per_atom_in_ranges_from_the_fermi_level": {"−1.5 to 0 eV": 0.24, "−0.3 to 0 eV": 0.39, "0 to 0.3 eV": 0.48, "0 to 1.5 eV": 0.9}, "shares_at_the_fermi_level_percent": {"Sc 3d": 87, "S 3p": 2, "Se 4p": 2, "As 4p": 2, "the rest": 7}, "states_at_the_fermi_level_per_eV_per_atom_of_its_element": {"Sc 3d": 0.81, "As 4s": 0.004, "As 4p": 0.076, "Se 4p": 0.078, "S 3p": 0.045}}, "ground_state": {"method": "r²SCAN", "program": "our DFT code", "energy_above_hull_meV_per_atom": 22, "magnetic_order": "none"}, "notes_on_the_results": {"notes": ["Part of Sc 3d lies far down, among the s bands, which pull its lower mark down to −9.2 eV, so that isn't given as a value.", "Within 1.5 eV of the Fermi level the density of states, per eV and atom and averaged over about 0.1 eV, is highest (1.68) at the upper end of that range. Within 1.5 eV of the Fermi level it is lowest (0.064) at the lower end of that range."]}, "run_times": {"this_property": ["Our DFT code, r²SCAN single point with density of states (8 atoms, 360 k-points, 2,057-point k-mesh for the density of states): 28 s on 16 vCPUs (AMD EPYC)."]}}